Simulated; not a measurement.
{"material": "amorphous SiO₂/largely crystalline HfO₂ with an oxide layer of 50% Al and 50% Ge", "family": "dipole layers between amorphous silica and largely crystalline hafnia", "design": {"dopant": "Ge", "codopant": "Al", "share": 50}, "added_cations_1e14_per_cm2": {"Al": 3.63, "Ge": 3.63}, "method": "Learned potentials made this structure. NEP89 quenched the two films, and PET-MAD relaxed them, and then, with every mass set to 25 u, melted the middle of the stack at 5000 K, held it at 3200 K for 4.5 ps, cooled it to 1400 K in 9 ps and then to 100 K, and relaxed it. r²SCAN at 500 eV (PAW, Γ point, dipole correction) then relaxed it for up to 12 steps, towards 0.12 eV/Å. Atoms tagged 0 stayed where the potentials put them, and those tagged 2 moved as one body. The undoped stacks' and crystalline oxides' values were calculated beforehand in the DFT code, with the same PAW files. A threshold shift is the vacuum step of a blank, which is the same stack with a layer of HfO₂, less this stack's.", "check_against_measurements": "This method missed its check: for six elements, differences between mean shifts were 0.32 V off, where 0.25 was allowed and predicting no change gives 0.44. That supports a large change's direction, and not its size. The other quantities are unchecked. Measured with Al alone, in other stacks: +40 mV for each 10¹⁴/cm² (Suarez-Segovia et al., IEEE Electron Device Letters), and +0.12 V for 0.56 nm of its oxide (Zheng et al., IEEE Transactions on Electron Devices, 2022). No measured shift was compared for Ge.", "limits": "There is no silicon channel, gate metal or fixed charge, and the layer was put at the interface by hand. The potentials have no explicit long-range electrostatics. PET-MAD's energies favour large dipoles more than r²SCAN's do, so it probably exaggerates differences between layers. The slab's free faces can set its gap. The melt's height is fixed by an assumed volume for each oxide, which the added thickness mostly repeats.", "note": "This is one small glass. Its step scatters from glass to glass by 0.6 to 1.2 V, depending on the layer, so only the mean of many is a prediction. A state's shares are as the DFT code divides it among the atoms, and another division would give other shares.", "zero_of_the_shifts": "The blank only adds HfO₂ to HfO₂, which should shift nothing, yet its vacuum step lies 0.26 ± 0.05 V from that of the stack with no layer, for an unknown cause. So the zero of these shifts is unsure by about that much, and those from the blank were mostly more negative than the measured ones.", "threshold_shift_of_all_cells_V": {"mean": 0.237, "standard_error": 0.084, "cells": 124, "mean_from_the_stack_with_no_layer": 0.502}, "r2SCAN": {"vacuum_step_hafnia_less_silica_eV": -2.038, "slab_gap_eV": 3.512, "highest_filled_state_shares": {"O": 0.96, "Si": 0.03, "Hf": 0.01, "Ge": 0.0, "Al": 0.0}, "lowest_empty_state_shares": {"O": 0.42, "Si": 0.0, "Hf": 0.58, "Ge": 0.0, "Al": 0.0}, "threshold_shift_V": 1.072, "largest_force_left_eV_per_angstrom": 0.117, "dopants": {"Al": {"effective_coordination_number": 4.59, "oxygen_bond_angstrom": 1.806, "share_of_its_oxygens_on_Si": 0.27, "share_of_its_oxygens_on_Hf": 0.67}, "Ge": {"effective_coordination_number": 4.19, "oxygen_bond_angstrom": 1.779, "share_of_its_oxygens_on_Si": 0.31, "share_of_its_oxygens_on_Hf": 0.62}}, "Si_O_Si_bridges": 41, "oxygens_on_one_Si": 14, "O_O_bonds": 0}, "HSE06_on_that_structure": {"vacuum_step_hafnia_less_silica_eV": -2.206, "slab_gap_eV": 4.573}, "structure_from_the_learned_potentials": {"cell_angstrom": [10.5, 10.5, 29.0], "elements": "O Si Si Si O O O Si O O O O O O O Si O O Si Si O O Si O O Si O O Si O Si O Si O Si O O O Si O O O O O Si Si O O O Si O O O O Si O O Si O O O O O Si O Si O Si Si Si O O O O Hf O O O Hf Hf O Hf O Hf Hf O O Hf O O O O Hf O O O O Hf Hf O O O Hf O O Hf O O O O Hf O Hf Hf O O Hf Hf Hf O O O O O O O O O Hf O O Hf Hf Hf Hf O O O O Hf O O O O Ge Al O O O Ge O O O O Ge Al O Ge O Al Al O O O O O", "tags": "0001010110010101001110110111000101111000000100001001010101111010110001011212121111122222121211121222222211212221121212112122121111212212112221111111111111111111111111", "positions_angstrom": [[7.743, 0.365, 5.706], [9.655, 6.299, 8.325], [7.18, 1.645, 6.582], [9.476, 5.608, 11.226], [1.966, 5.513, 5.909], [2.621, 3.95, 9.844], [10.245, 7.582, 7.54], [2.919, 9.397, 10.332], [2.251, 8.286, 11.269], [6.762, 8.245, 5.512], [7.498, 1.3, 8.16], [0.187, 10.354, 10.871], [8.402, 5.485, 7.675], [6.617, 9.733, 12.943], [0.429, 5.288, 8.247], [2.522, 3.142, 13.984], [3.124, 0.401, 6.933], [3.268, 7.054, 7.671], [10.493, 1.265, 14.44], [1.618, 3.844, 11.118], [8.344, 4.406, 11.043], [9.973, 4.476, 5.955], [5.056, 7.564, 10.925], [6.646, 7.772, 11.145], [5.882, 6.712, 7.5], [8.236, 6.103, 14.043], [8.874, 8.922, 11.959], [7.24, 10.16, 10.285], [1.796, 0.036, 7.803], [5.55, 1.588, 6.382], [4.544, 6.226, 8.258], [4.498, 8.992, 10.392], [3.195, 3.532, 8.349], [9.355, 6.56, 9.906], [8.759, 2.703, 16.423], [2.457, 3.851, 12.524], [7.759, 4.514, 13.908], [1.057, 1.199, 8.697], [6.973, 10.341, 8.708], [4.412, 6.795, 5.373], [4.245, 4.676, 7.875], [9.366, 8.758, 5.521], [4.045, 2.17, 8.458], [4.398, 7.238, 12.403], [7.913, 9.271, 6.101], [8.308, 4.665, 6.278], [7.144, 5.593, 5.474], [2.264, 9.379, 8.848], [0.484, 5.006, 11.267], [2.872, 6.86, 6.093], [5.365, 10.351, 8.35], [4.73, 6.417, 9.842], [7.734, 9.245, 7.75], [2.671, 0.48, 10.731], [6.051, 6.814, 5.888], [0.832, 2.429, 11.02], [7.751, 3.126, 6.252], [10.216, 9.738, 12.306], [1.421, 1.93, 14.074], [0.695, 8.847, 13.216], [9.828, 0.569, 13.168], [1.903, 3.441, 7.337], [9.093, 6.316, 12.651], [0.908, 4.65, 6.814], [9.625, 3.976, 16.924], [7.343, 9.177, 11.586], [0.64, 10.018, 6.832], [0.274, 8.526, 6.341], [4.538, 0.976, 7.5], [1.174, 1.015, 10.331], [1.712, 7.989, 5.703], [6.635, 2.544, 12.733], [7.865, 6.004, 17.98], [2.197, 5.87, 21.806], [8.884, 1.738, 19.75], [10.17, 2.374, 21.599], [8.168, 9.726, 15.495], [2.198, 9.37, 21.809], [5.18, 5.875, 19.292], [3.666, 9.374, 19.53], [1.144, 7.787, 19.979], [8.414, 5.696, 19.79], [5.195, 9.141, 15.46], [3.663, 9.369, 23.206], [6.328, 0.626, 22.104], [7.443, 2.377, 21.807], [4.915, 5.875, 21.622], [6.328, 7.624, 22.105], [3.944, 2.308, 14.192], [4.958, 0.623, 23.579], [6.318, 7.418, 20.057], [7.773, 4.126, 23.623], [7.068, 9.197, 19.454], [6.599, 4.572, 19.971], [1.209, 4.418, 19.962], [7.44, 9.376, 21.81], [2.689, 0.748, 16.51], [3.663, 2.368, 23.206], [8.92, 2.374, 23.187], [10.212, 7.624, 23.554], [7.772, 0.627, 23.622], [10.168, 5.873, 21.599], [3.662, 5.869, 23.204], [4.915, 9.374, 21.623], [0.212, 0.223, 15.674], [2.005, 6.102, 19.096], [2.515, 7.618, 23.623], [2.468, 6.367, 17.083], [2.515, 4.119, 23.622], [4.958, 7.62, 23.58], [1.083, 0.619, 22.087], [9.168, 3.695, 19.465], [3.876, 0.312, 14.85], [1.083, 4.119, 22.084], [3.59, 4.798, 18.781], [2.515, 0.619, 23.627], [3.922, 7.844, 16.527], [8.92, 5.873, 23.187], [3.713, 4.775, 16.55], [1.324, 2.736, 17.899], [10.213, 4.121, 23.555], [8.755, 7.77, 19.973], [10.21, 0.624, 23.555], [4.958, 4.123, 23.581], [3.538, 9.971, 13.158], [4.916, 2.376, 21.624], [0.19, 9.18, 17.456], [8.977, 1.491, 17.541], [10.186, 9.015, 19.408], [10.49, 5.814, 18.265], [2.198, 2.368, 21.809], [2.619, 8.272, 13.248], [1.082, 7.62, 22.085], [8.919, 9.374, 23.187], [6.046, 2.908, 14.608], [7.442, 5.874, 21.808], [9.114, 6.352, 15.346], [10.43, 0.523, 19.809], [7.773, 7.624, 23.621], [6.328, 4.125, 22.105], [10.168, 9.374, 21.599], [2.535, 9.013, 15.304], [7.186, 0.649, 20.05], [5.87, 0.896, 14.945], [2.847, 1.912, 17.891], [0.216, 3.952, 18.521], [4.11, 2.88, 17.135], [7.209, 3.011, 16.218], [5.326, 9.382, 18.531], [6.683, 9.807, 14.689], [2.765, 8.993, 17.798], [9.38, 2.284, 14.991], [6.799, 6.932, 14.113], [8.452, 9.583, 18.201], [5.216, 6.147, 13.709], [1.586, 9.804, 16.58], [5.12, 4.704, 14.933], [7.132, 4.122, 12.245], [5.088, 6.354, 17.272], [9.293, 10.212, 16.754], [9.24, 5.732, 16.943], [3.801, 6.846, 14.678], [2.366, 4.183, 15.185], [3.141, 0.812, 19.249], [5.684, 5.118, 12.27], [3.655, 7.297, 19.652]]}, "structure_after_r2SCAN": {"cell_angstrom": [10.5, 10.5, 29.0], "elements": "O Si Si Si O O O Si O O O O O O O Si O O Si Si O O Si O O Si O O Si O Si O Si O Si O O O Si O O O O O Si Si O O O Si O O O O Si O O Si O O O O O Si O Si O Si Si Si O O O O Hf O O O Hf Hf O Hf O Hf Hf O O Hf O O O O Hf O O O O Hf Hf O O O Hf O O Hf O O O O Hf O Hf Hf O O Hf Hf Hf O O O O O O O O O Hf O O Hf Hf Hf Hf O O O O Hf O O O O Ge Al O O O Ge O O O O Ge Al O Ge O Al Al O O O O O", "tags": "0001010110010101001110110111000101111000000100001001010101111010110001011212121111122222121211121222222211212221121212112122121111212212112221111111111111111111111111", "positions_angstrom": [[7.743, 0.365, 5.706], [9.655, 6.299, 8.325], [7.18, 1.645, 6.582], [9.455, 5.605, 11.176], [1.966, 5.513, 5.909], [2.616, 3.953, 9.829], [10.245, 7.582, 7.54], [2.903, 9.4, 10.332], [2.229, 8.277, 11.251], [6.762, 8.245, 5.512], [7.498, 1.3, 8.16], [0.138, 10.355, 10.828], [8.402, 5.485, 7.675], [6.555, 9.728, 12.88], [0.429, 5.288, 8.247], [2.488, 3.173, 13.914], [3.124, 0.401, 6.933], [3.268, 7.054, 7.671], [10.465, 1.322, 14.339], [1.593, 3.849, 11.077], [8.335, 4.399, 10.986], [9.973, 4.476, 5.955], [5.046, 7.577, 10.901], [6.642, 7.766, 11.098], [5.882, 6.712, 7.5], [8.21, 6.133, 13.965], [8.844, 8.914, 11.965], [7.246, 10.169, 10.277], [1.796, 0.036, 7.803], [5.55, 1.588, 6.382], [4.544, 6.226, 8.258], [4.482, 9.003, 10.389], [3.195, 3.532, 8.349], [9.338, 6.588, 9.889], [8.732, 2.784, 16.308], [2.445, 3.896, 12.469], [7.736, 4.545, 13.844], [1.057, 1.199, 8.697], [6.973, 10.341, 8.708], [4.412, 6.795, 5.373], [4.245, 4.676, 7.875], [9.366, 8.758, 5.521], [4.045, 2.17, 8.458], [4.39, 7.257, 12.379], [7.913, 9.271, 6.101], [8.308, 4.665, 6.278], [7.144, 5.593, 5.474], [2.264, 9.379, 8.848], [0.458, 5.004, 11.212], [2.872, 6.86, 6.093], [5.365, 10.351, 8.35], [4.712, 6.419, 9.838], [7.734, 9.245, 7.75], [2.633, 0.473, 10.744], [6.051, 6.814, 5.888], [0.813, 2.432, 11.006], [7.751, 3.126, 6.252], [10.174, 9.762, 12.271], [1.411, 1.94, 13.962], [0.678, 8.911, 13.188], [9.77, 0.613, 13.094], [1.903, 3.441, 7.337], [9.07, 6.324, 12.584], [0.908, 4.65, 6.814], [9.566, 4.069, 16.83], [7.325, 9.169, 11.556], [0.64, 10.018, 6.832], [0.274, 8.526, 6.341], [4.538, 0.976, 7.5], [1.145, 1.014, 10.323], [1.712, 7.989, 5.703], [6.627, 2.548, 12.665], [7.819, 6.114, 17.859], [2.147, 5.966, 21.677], [8.809, 1.846, 19.616], [10.12, 2.471, 21.47], [8.146, 9.804, 15.368], [2.148, 9.467, 21.68], [5.124, 5.949, 19.18], [3.55, 9.451, 19.442], [1.109, 7.915, 19.853], [8.355, 5.809, 19.667], [5.165, 9.191, 15.413], [3.613, 9.465, 23.077], [6.278, 0.722, 21.975], [7.393, 2.474, 21.678], [4.865, 5.972, 21.493], [6.278, 7.72, 21.976], [3.913, 2.354, 14.123], [4.908, 0.719, 23.45], [6.286, 7.485, 19.927], [7.724, 4.222, 23.494], [6.984, 9.288, 19.305], [6.551, 4.651, 19.853], [1.155, 4.508, 19.848], [7.39, 9.472, 21.68], [2.641, 0.813, 16.424], [3.613, 2.465, 23.077], [8.87, 2.47, 23.058], [10.162, 7.721, 23.425], [7.722, 0.723, 23.493], [10.119, 5.97, 21.47], [3.612, 5.966, 23.075], [4.865, 9.471, 21.494], [0.177, 0.295, 15.582], [1.955, 6.195, 18.986], [2.465, 7.715, 23.494], [2.415, 6.435, 16.99], [2.465, 4.216, 23.493], [4.909, 7.717, 23.45], [1.033, 0.716, 21.958], [9.119, 3.797, 19.36], [3.834, 0.356, 14.763], [1.033, 4.215, 21.955], [3.528, 4.88, 18.688], [2.465, 0.715, 23.498], [3.884, 7.913, 16.472], [8.87, 5.969, 23.058], [3.653, 4.834, 16.448], [1.263, 2.821, 17.791], [10.164, 4.217, 23.426], [8.702, 7.869, 19.865], [10.161, 0.72, 23.426], [4.909, 4.219, 23.451], [3.538, 9.969, 13.098], [4.866, 2.472, 21.494], [0.134, 9.263, 17.354], [8.943, 1.57, 17.426], [10.117, 9.113, 19.292], [10.434, 5.913, 18.169], [2.148, 2.464, 21.679], [2.59, 8.281, 13.213], [1.033, 7.717, 21.955], [8.869, 9.47, 23.058], [6.004, 2.942, 14.511], [7.392, 5.971, 21.678], [9.111, 6.425, 15.244], [10.337, 0.622, 19.688], [7.723, 7.72, 23.492], [6.278, 4.221, 21.976], [10.118, 9.47, 21.47], [2.505, 9.067, 15.236], [7.128, 0.731, 19.917], [5.831, 0.936, 14.855], [2.781, 1.985, 17.796], [0.166, 4.042, 18.411], [4.055, 2.95, 17.065], [7.174, 3.045, 16.111], [5.221, 9.448, 18.435], [6.637, 9.845, 14.612], [2.679, 9.055, 17.713], [9.39, 2.386, 14.887], [6.778, 6.961, 14.052], [8.372, 9.648, 18.057], [5.202, 6.17, 13.659], [1.537, 9.87, 16.481], [5.077, 4.738, 14.865], [7.115, 4.128, 12.178], [5.048, 6.407, 17.169], [9.248, 10.287, 16.64], [9.202, 5.824, 16.84], [3.78, 6.87, 14.651], [2.298, 4.215, 15.11], [3.02, 0.882, 19.166], [5.675, 5.13, 12.225], [3.611, 7.371, 19.543]]}, "run_times": ["melt and quench of 2 cells with the learned potential PET-MAD, 64 runs (166 atoms): 2,075 to 5,449 s each on 4 vCPUs (AMD EPYC, Intel Xeon).", "r²SCAN relaxation, 128 runs (166 atoms): 101 to 726 s each on 16 vCPUs (AMD EPYC, Intel Xeon).", "HSE06 single point, 4 runs (166 atoms): 355 to 490 s each on 16 vCPUs (AMD EPYC)."]}